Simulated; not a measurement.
{"formula": "Hf2SnC", "space_group": "P6_3/mmc", "property": "the elastic constants, and the bulk, shear and Young's moduli", "method": {"name": "small strains, starting from the crystal as relaxed in r²SCAN", "program": "our DFT code", "run_in": "r²SCAN", "as_run": ["Our DFT code strained the relaxed crystal, in r²SCAN."], "in_general": "The cell is strained slightly along each independent direction, its atoms are relaxed, and the elastic constants are read from the stresses, in the ground state's own method and magnetic order. The moduli are Hill's means for a dense polycrystal at 0 K. They say how a perfect crystal gives at first, and nothing of when it yields or breaks. Our DFT code, VASP or ABINIT gives the forces and stresses, and our own scripts fit the constants to them. Outside our DFT code they also relax the atoms, and they correct VASP's stress for its cutoff."}, "notes": ["Our DFT code strained the relaxed crystal, in r²SCAN."], "structure": {"cell": {"a": 3.329, "c": 14.432}, "sites": [["Hf", "4f", "1/3", "2/3", 0.585], ["Sn", "2c", "1/3", "2/3", 0.25], ["C", "2a", 0, 0, 0]], "relaxed_in": "r²SCAN", "starting_structure": "a calculated one from the Materials Project"}, "values": {"bulk_modulus_in_GPa": 147, "shear_modulus_in_GPa": 94, "Young's_modulus_in_GPa": 232}, "notes_on_the_results": {"notes": ["Elastic constants in GPa (atoms relaxed under strains of about 2%, x along a and y in the plane of a and b): C₁₁ = 259, C₁₂ = 66.2, C₁₃ = 104, C₃₃ = 264, C₄₄ = 104.", "A polycrystal, by Hill's mean: bulk modulus 147 GPa, shear modulus 93.5 GPa, Young's modulus 232 GPa, Poisson's ratio 0.24."]}, "run_times": {"this_calculation": ["Our DFT code, r²SCAN relaxation in a fixed cell for the elastic constants, 4 runs (8 atoms, 2,000 k-points): from 47 s (4 steps) to 2.1 min (5 steps) on 16 vCPUs, summing to 5.9 min."]}}